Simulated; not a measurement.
{"formula": "BaMg2PtGe", "space_group": "I4mm", "property": "optical response and colour of a metal", "method": {"name": "r²SCAN", "program": "dft", "known_error": "In our tests on 21 metals, its reflectance near 633 nm missed the measured one by 4 percentage points in the median, but by 19 to 28 in copper, TiN and AuAl₂, and in an earlier test by 38 in VN."}, "notes": ["The spectrum is that of independent particles, without local fields or spin–orbit coupling. The free electrons' damping isn't calculated, but taken as 0.1 eV. The transitions between bands are smeared by 0.1 eV, and their lifetimes, which would smooth peaks and dips, are left out.", "A reflectance is a flat surface's at normal incidence, and the colour is that of its mirror reflection in daylight. They and ε are means over polarisations. The film is free-standing and has that mean ε, and the sunlight is AM1.5G. The sphere is far smaller than the wavelength, and a value for a range is a mean over photon energy. The dip is the lowest clear local minimum from 390 to 750 nm, and its place is only rough.", "The lowest plasmon is taken as the first energy at which ε₁ rises through zero with an ε₂ under 2, or under 5 if that zero is sharp. The strongest peak of energy loss can lie far higher. Over 8 eV ε₁ often grazes zero, so the plasmon can be many eV wide, and another zero could have counted. Its energy hasn't been tested against measurement."], "values": {"unscreened_plasma_energy_of_free_electrons_eV": 3.85, "least_unscreened_plasma_energy_over_polarisations_eV": 2.89, "polarisation_of_plasmon_and_onset": "along c", "lowest_plasmon_eV": 11.16, "interband_onset_eV": null, "reflectance_percent": {"450 nm": 50, "550 nm": 55, "633 nm": 55, "650 nm": 55}, "permittivity_at_633_nm": {"ε1": -1.6, "ε2": 19}, "dip_in_reflectance": {"wavelength_nm": 440, "reflectance_percent": 49}, "interband_ε2": {"0.5 eV": 16, "0.75 eV": 17, "1 eV": 18, "1.25 eV": 16, "1.5 eV": 19, "2 eV": 18, "3 eV": 12, "5 eV": 4.6}, "plasmonic_quality_−ε1/ε2_at_633_nm": 0.08, "colour_CIELAB": {"L*": 79, "a*": -3, "b*": 3, "C*": 5}, "sunlight_absorbed_by_an_opaque_piece_percent": 47, "daylight_through_a_10_nm_film_percent": 26, "width_of_hyperbolic_range_eV": 0.0, "absorption_of_a_small_sphere_in_water_um2_per_um3": {"400 to 700 nm": 17, "700 to 1350 nm": 5.3}, "mean_interband_ε2_from_800_to_2500_nm": 17}, "structure": {"cell": {"a": 4.558, "c": 11.428}, "sites": [["Ba", "2a", 0, 0, 0], ["Mg", "4b", 0, 0.5, 0.2472], ["Pt", "2a", 0, 0, 0.3833], ["Ge", "2a", 0, 0, 0.6079]], "relaxed_in": "r²SCAN", "starting_structure": "a calculated one from the Open Quantum Materials Database"}, "ground_state": {"method": "r²SCAN", "program": "dft", "energy_above_hull_meV_per_atom": 74, "magnetic_order": "none"}, "notes_on_the_results": {"notes": ["The free electrons' plasma energy is 3.85 eV (2.9 across c and 5.3 along c). The plasmon is given for light polarised along c, where the crystal conducts best. That polarisation's ε₁ first rises through zero at 1.36 eV, but with an ε₂ of 18 that is too damped to count as a plasmon. The lowest zero that is sharp, or has little loss, is the plasmon at 11.16 eV.", "Up to 8 eV, the mean ε₂ of the transitions between bands has local peaks of 24 at 1.7 eV and 5.9 at 5.4 eV. For light polarised along c, the ε₂ of the transitions between bands is already over 1 at 0.3 eV, the lowest energy that is looked at, so no onset is given. A clear window, in which it stays under 1 just above the plasmon, is looked for only where the plasmon lies under 5 eV.", "At 633 nm, by axis, ε is 4.2 + 17i across c and −13 + 23i along c. Depending on the polarisation, it reflects 48% across c and 68% along c, a contrast of 20 points.", "Between 0.5 and 5 eV, a small sphere of it in water absorbs with its most prominent peak at 4.45 eV, where its cross-section for each volume is 88 μm² per μm³ and ε is −2.7 + 3.2i for the polarisation that absorbs most. The sphere's plasmon needs ε₁ near −3.5 and a small ε₂.", "From 0.58 eV to 1.36 eV, ε₁ is negative for one polarisation and positive for another, and that is the widest of several such stretches. But to count as hyperbolic it has to be larger in size than ε₂ in both, and no such range is 0.05 eV wide. Within that stretch it comes nearest at 0.76 eV, where ε is 11 + 15i across c and −32 + 30i along c."]}, "run_times": {"this_property": ["r²SCAN single point with independent-particle optics (5 atoms, 512 k-points, 77 bands, k·p interpolation between the k-points): 49 s on 4 vCPUs (AMD EPYC)."]}}